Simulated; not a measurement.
{"formula": "Ca2Ag2F7", "space_group": "C2/m", "property": "electronic permittivity and Born charges", "method": {"name": "HSE06 perturbation theory, with the ions held, on the structure from r²SCAN, in its magnetic order", "program": "dft", "known_error": "In our tests of HSE06 on 15 magnetic insulators, beside four in which it gave no value or didn't finish, the electronic permittivity was typically 6% from the measured one, and no crystal's mean error was much over 10%, except in two compounds of Eu, whose values were 20 and 51% too high, but no tested crystal had a moment on a 4d or 5d metal."}, "notes": ["HSE06, or a U, can also open a gap in a crystal that is really a metal, and an insulator's response then doesn't apply to it.", "The indices and the reflectance, at normal incidence, hold well below the gap and above the vibrations, and the polarisability is by Clausius and Mossotti's relation. A single permittivity is a mean over directions, and the single index and the reflectance follow from the mean electronic permittivity. The principal indices are listed lowest first, and the birefringence is their spread.", "Tensors have x along a and y in the plane of a and b, and a Born tensor is that of the atom at its site's listed position, with a row for each direction of the field. An element's sites are numbered in the structure's order.", "The structure's stability wasn't tested in HSE06.", "The remaining notes are on the crystal's structure and ground state.", "Without a U, r²SCAN can turn an insulating oxide or halide with moments into a metal.", "r²SCAN can give a metal moments that are too large, or that the real one lacks, and can choose the wrong order."], "caution": "Some of these results are doubtful; see the notes after them.", "values": {"electronic_permittivity": 9.75, "refractive_index": 3.12, "principal_refractive_indices": [1.658, 2.488, 4.506], "birefringence": 2.848, "reflectance_below_the_gap": 0.265, "electronic_polarisability_Å3_per_formula_unit": 29.1, "electronic_permittivity_tensor": [[6.16, 0, 0.3], [0, 20.3, 0], [0.3, 0, 2.78]], "born_charges_e": [{"site": "Ag", "mean": 3.16, "tensor": [[1.9, 0, 0.33], [0, 5.69, 0], [0.46, 0, 1.88]]}, {"site": "Ca", "mean": 2.41, "tensor": [[2.44, 0, 0.19], [0, 2.21, 0], [0.01, 0, 2.57]]}, {"site": "F1", "mean": -0.81, "tensor": [[-1.63, 0, -0.03], [0, 0.35, 0], [0.03, 0, -1.17]]}, {"site": "F2", "mean": -2.69, "tensor": [[-1.1, 0, 0.26], [0, -5.6, 0], [0.05, 0, -1.36]]}, {"site": "F3", "mean": -1.23, "tensor": [[-1.21, 0.05, -0.38], [-5.35, -1.24, -3.81], [-0.27, -0.02, -1.25]]}]}, "structure": {"cell": {"a": 8.106, "b": 7.384, "c": 5.498, "beta": 96.14}, "sites": [["Ag", "4g", 0, 0.2412, 0], ["Ca", "4i", 0.274, 0, 0.5033], ["F", "2c", 0, 0, 0.5], ["F", "4i", 0.4788, 0, 0.254], ["F", "8j", 0.2221, 0.2449, 0.2431]], "relaxed_in": "r²SCAN", "starting_structure": "a calculated one from the Alexandria database"}, "ground_state": {"method": "r²SCAN", "program": "dft", "energy_above_hull_meV_per_atom": 107, "magnetic_order": "ferromagnetic", "kind_of_order_is_decided_in_this_method": false}, "notes_on_the_results": {"notes": ["The crystal has no gap in r²SCAN, and a separate run found one of 0.25 eV in HSE06.", "Where the gap without exact exchange is narrow or closed, as it is here, HSE06's electronic permittivity can be far off.", "The remaining notes are on the crystal's structure and ground state.", "The magnetic order is undecided, since the lowest states are too close to rank with confidence."]}, "run_times": {"this_property": ["HSE06 single point (11 atoms, 48 k-points, spin-polarised): 39 s on 16 vCPUs (Intel Xeon).", "HSE06 DFPT permittivity and Born charges with their ground state (11 atoms, 48 k-points, 1,280-point non-uniform k-mesh for the field's response in a reduced basis, 3×3×3 k-mesh for the exact exchange in that response, spin-polarised): 1.7 h on 32 vCPUs (Intel Xeon).", "Together these used 55 vCPU-hours."]}}